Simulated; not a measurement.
{"formula": "Sr4O(SeO3)Se2", "space_group": "Pm", "property": "point defect", "of": {"defect": "Cl on O's site", "site": ["O", "1b", 0.6701, 0.5, 0.332]}, "method": {"name": "HSE06 supercell at one k-point, with the atoms held where r²SCAN left them after a search in PBEsol, and corrected for its size", "program": "VASP 6.6.1, with our DFT code for the band gap and the permittivities, and pydefect 0.10.1 for the correction"}, "notes": ["Only the nearest neighbours are listed, so longer bonds may be left out.", "The remaining notes are on the crystal's structure and ground state.", "The gap in r²SCAN is typically 20 to 30% too narrow, by our tests."], "caution": "Some of these results are doubtful; see the notes after them.", "structure": {"cell": {"a": 4.202, "b": 9.215, "c": 6.625, "beta": 108.35}, "sites": [["Sr", "1a", 0, 0, 0], ["Sr", "1b", 0.0506, 0.5, 0.0975], ["Sr", "2c", 0.7482, 0.2758, 0.4988], ["O", "1a", 0.8819, 0, 0.5886], ["O", "1b", 0.6701, 0.5, 0.332], ["O", "2c", 0.1809, 0.1422, 0.3557], ["Se", "1a", 0.2561, 0, 0.5379], ["Se", "2c", 0.4516, 0.2586, 0.8931]], "relaxed_in": "r²SCAN", "starting_structure": "a calculated one from the Alexandria database"}, "values": {"host_band_gap_eV": 3.35, "stable_charges": [1, -1], "transition_levels": [{"charges": "+1/-1", "above_valence_band_eV": 2.29, "below_conduction_band_eV": 1.06}]}, "ground_state": {"method": "r²SCAN", "program": "our DFT code", "energy_above_hull_meV_per_atom": 116, "magnetic_order": "none"}, "notes_on_the_results": {"notes": ["Charges from +1 to −1 were calculated, in a supercell of 55 atoms whose images lie 11.3 Å apart. There, at one mean-value k-point, away from Γ, VASP relaxed eleven defect structures with PBEsol, and then, with r²SCAN, the best at each charge that the defect held. A relaxation stops, often at its first step in the second functional, once it is predicted to gain under 4 meV more in the first or 8 meV in the second, and that gain is counted. One that runs out of steps may have up to 50 meV left. The size correction (after Kumagai and Oba) uses a static permittivity of 11.5 to 14.8 by axis. Of three sites it is on the one that is lowest at a charge of +1, by 0.97 and 2.85 eV in PBEsol. Its other charges were started only there, and on another site its levels may differ.", "VASP then ran HSE06 on three of the defect's structures and on the perfect cell, with the atoms held. Those are the states that were stable in r²SCAN or might become so, and the hybrid hasn't tested any other charge. The valence-band top is the perfect cell's highest level, moved by r²SCAN's step from its k-point to the true top, and the gap of 3.4 eV is HSE06's by our DFT code.", "As the Fermi level rises through the gap, the defect's charge goes from +1 to −1. (+1/−1) lies 2.29 eV above the valence-band top and 1.06 eV below the conduction-band bottom. It takes more than one electron at once (negative U), and there the charge 0 lies 0.37 eV higher.", "Counting from the valence-band top, the study from r²SCAN's energies, in the same gap, has (+1/0) at 1.90 eV; (0/−1) unsettled at 2.37 eV. That study's energy at a charge of 0 isn't plain r²SCAN's, whose self-interaction tends to spread a carrier. The trapped electron's energy is taken from its orbital, as calculated in the same structure without that carrier. Not all of that study's levels are settled.", "At a charge of +1, it has 4 Sr at 2.71 to 2.99 Å, where O had 4 Sr at 2.32 to 2.58 Å. At a charge of −1, it has 4 Sr at 2.69 to 3.05 Å, where O had 4 Sr at 2.32 to 2.58 Å, and 2 O atoms have moved 0.7 to 0.9 Å off their sites.", "At a charge of −1, HSE06 leaves a force of 0.7 eV/Å, net of any in the perfect cell, on an atom, so that state might gain up to some tenths of an eV by relaxing. With self-interaction taken out, the study in r²SCAN traps an electron 1.45 eV from the conduction-band bottom, at a charge of 0. Methods can differ by half an eV or more on such a carrier, even on one structure.", "HSE06 often makes so wide a gap too narrow, by a few tenths of an eV or, in the widest, by over 2 eV, so levels may lie further from one edge or both than is given, and one just inside the true gap may be missed."], "on_the_method": {"known_error": "Twenty donors' levels were 0.13 eV from measured ones on average, but the eight deeper than 0.1 eV were 0.3 off and the worst 1.2."}}, "run_times": {"this_property": ["Our DFT code, r²SCAN single point (11 atoms, 40 k-points): 14 s on 4 vCPUs (AMD EPYC).", "Our DFT code, HSE06 single point with band energies (11 atoms, 40 k-points, bands at 4 k-points): 97 s on 16 vCPUs (AMD EPYC).", "Our DFT code, r²SCAN single point with band energies (11 atoms, 90 k-points, bands at 4 k-points): 19 s on 4 vCPUs (AMD EPYC).", "Our DFT code, r²SCAN DFPT Γ-point phonons, permittivity and Born charges with their ground state (11 atoms, 60 k-points, further k-points of its own for the field's response): 40 s on 16 vCPUs (AMD EPYC).", "pydefect, finite-size charge corrections, 22 runs: 2 to 3 s each on 4 vCPUs, summing to 47 s.", "Its runs, timed or not, include those on the perfect crystal, and the semilocal search for the defect's structures."]}}